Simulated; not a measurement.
{"formula": "Ba3Cu3Ga8", "space_group": "Immm", "property": "relaxed structure and formation energy", "method": {"name": "r²SCAN", "program": "dft", "known_error": "On alloys and other crystals with few anions or none in our tests, it missed measured formation enthalpies by 0.05 eV per atom and volumes by 1.5% on average. Its competing phases and elements may have used any of our builds. Put on one zero, their energies agreed within 0.13 meV per atom in nine of ten, but about one magnetic run in fifty ended in another state."}, "notes": ["A learned potential took the relaxation's first steps, and DFT finished it. No distortion of lower symmetry was looked for, except any that an order of spins or orbitals brings, so the crystal may be unstable against one.", "The hull is built from a list of measured and predicted phases of these elements, in the same method. Most of those were relaxed by a learned potential and then loosely by DFT, which in a few left the potential's cell as it was.", "In our tests the cohesive energies of 22 transition metals missed by 0.4 eV per atom on average, and a compound carries its elements' errors in proportion.", "The states at the Fermi level are averaged over about 0.1 eV.", "A label such as Ba1 counts that element's sites, in the structure's order.", "The formation energy is relative to bcc Ba, fcc Cu and α-Ga.", "Our list of phases has no other structure of this formula, so none was compared."], "structure": {"cell": {"a": 4.31, "b": 11.598, "c": 12.311}, "sites": [["Ba", "2a", 0, 0, 0], ["Ba", "4i", 0, 0, 0.2945], ["Cu", "2d", 0.5, 0, 0.5], ["Cu", "4h", 0, 0.217, 0.5], ["Ga", "8l", 0, 0.3057, 0.1089], ["Ga", "8l", 0, 0.3178, 0.3251]], "relaxed_in": "r²SCAN", "before_relaxation": {"source": "a calculated one from the Alexandria database", "space_group": "Immm", "cell": {"a": 4.383, "b": 11.586, "c": 12.528}, "sites": [["Ba", "2a", 0, 0, 0], ["Ba", "4i", 0, 0, 0.2988], ["Cu", "2d", 0.5, 0, 0.5], ["Cu", "4h", 0, 0.2149, 0.5], ["Ga", "8l", 0, 0.3021, 0.1096], ["Ga", "8l", 0, 0.3233, 0.3265]]}}, "values": {"formation_energy_eV_per_atom": -0.329, "energy_above_hull_meV_per_atom": 107, "cohesive_energy_eV_per_atom": 3.22, "band_gap_eV": 0.0, "states_at_fermi_level_per_eV_per_atom": 0.26, "unenhanced_sommerfeld_coefficient_mJ_per_K2_per_mol_of_atoms": 0.62, "density_g_per_cm3": 6.26, "volume_Å3_per_atom": 21.98, "magnetic_order": "none", "dimensions_of_bonding": 3, "is_polar": false, "nearest_neighbours_Å": {"Cu–Ga": 2.45, "Ba–Cu": 3.32, "Ba–Ba": 3.63}, "neighbours": {"Ba1": "4 Ba (2 at 3.63 and 2 at 4.31 Å), 12 Ga (8 at 3.71 and 4 at 3.79 Å) and 4 Cu at 3.93 Å", "Ba2": "4 Cu (2 at 3.32 and 2 at 3.57 Å), 10 Ga (4 at 3.34, 4 at 3.36 and 2 at 3.71 Å) and 1 Ba at 3.63 Å", "Cu1": "4 Ga at 2.62 Å, 4 Cu at 3.31 Å and 4 Ba at 3.32 Å", "Cu2": "6 Ga (2 at 2.45 and 4 at 2.55 Å), 2 Cu at 3.31 Å and 4 Ba (2 at 3.57 and 2 at 3.93 Å)", "Ga1": "3 Cu (2 at 2.55 and 1 at 2.62 Å), 4 Ga (1 at 2.67, 1 at 2.68 and 2 at 2.71 Å) and 3 Ba (2 at 3.34 and 1 at 3.79 Å)", "Ga2": "1 Cu at 2.45 Å, 3 Ga (1 at 2.67 and 2 at 2.71 Å) and 5 Ba (2 at 3.36 and 3 at 3.71 Å) [2 more Ga at 3.25 Å]"}, "lowest_mixture_of_other_formulas": [{"formula": "BaCu2Ga3", "space_group": "Cmcm", "share_of_atoms": 0.643, "formation_energy_eV_per_atom": -0.367, "structure_is_from": "OQMD"}, {"formula": "BaGa2", "space_group": "P6/mmm", "share_of_atoms": 0.268, "formation_energy_eV_per_atom": -0.577, "structure_is_from": "the Materials Project"}, {"formula": "BaGa4", "space_group": "I4/mmm", "share_of_atoms": 0.089, "formation_energy_eV_per_atom": -0.509, "structure_is_from": "the Materials Project"}], "energy_above_that_mixture_meV_per_atom": 107}, "notes_on_the_results": {"notes": ["No moments survive from a start with parallel spins."]}, "run_times": {"relaxation_and_ground_state": ["The learned potential PET-MAD, first guess at the structure, which DFT may not use (14 atoms): 11 s on 4 vCPUs (AMD EPYC).", "r²SCAN single point, 2 runs (14 atoms): 31 s (135 k-points, light settings) and 43 s (40 k-points, spin-polarised) on 4 vCPUs (Intel Xeon).", "r²SCAN single point, 2 runs (14 atoms): 9 s (288 k-points) and 20 s (135 k-points, spin-polarised, light settings) on 16 vCPUs (Intel Xeon).", "r²SCAN relaxation, 2 runs (14 atoms): 27 s (135 k-points, 6 steps) and 42 s (288 k-points, 4 steps) on 16 vCPUs (Intel Xeon).", "r²SCAN single point with band energies (14 atoms, 160 k-points, bands at 135 k-points): 28 s on 16 vCPUs (Intel Xeon).", "Together these used 39 vCPU-minutes."]}}